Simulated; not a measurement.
{"formula": "Mg3Mo2Al18", "space_group": "Fd-3m", "property": "shifts of the vibrations at Γ with pressure", "method": {"name": "harmonic modes at Γ, from force constants by perturbation theory in r²SCAN, in cells with 2% less and more volume, with the shape and atoms relaxed", "program": "The DFT code, with our own scripts for the modes and their slopes", "known_error": "In our only test on a metal, Sb, the slope was nearly twice the measured one, while in 14 insulators without moments, half of 62 measured slopes, all under 10 cm⁻¹ per GPa, were met within 0.4."}, "notes": ["A Grüneisen parameter is −d ln ν/d ln V, and a slope is that times the frequency over the bulk modulus, both at zero pressure and 0 K.", "In our tests, two codes' Grüneisen parameters differed by up to 0.15 for lines above 170 cm⁻¹, and mostly by up to 0.4 for those from 90 to 150, and none under 90 was compared. For a line near 90 cm⁻¹ that pressure softens fast, they were −5.9 and −4.4.", "In our tests on 20 non-magnetic metals in r²SCAN, 1.5 times the k-points along each axis changed the highest line's Grüneisen parameter by 3% or less in 18, and by 10 and 14% in the other two.", "The k-points can move a metal's low modes far: in our tests a denser mesh raised one by half in one metal, and made a large imaginary one real in another."], "caution": "Some of these results are doubtful; see the notes after them.", "structure": {"origin_choice": 2, "cell": {"a": 14.565}, "sites": [["Mg", "8a", 0.125, 0.125, 0.125], ["Mg", "16c", 0, 0, 0], ["Mo", "16d", 0.5, 0.5, 0.5], ["Al", "48f", 0.4837, 0.125, 0.125], ["Al", "96g", 0.0588, 0.0588, 0.3238]], "relaxed_in": "r²SCAN", "starting_structure": "a calculated one from the Materials Project"}, "values": {"highest_mode_slope_cm-1_per_GPa": 6.3, "highest_mode_gruneisen_parameter": 1.45, "least_gruneisen_parameter_of_modes_from_50_cm-1": 0.2, "modes": [{"frequency_cm-1": 116, "symmetry": "T1u", "allowed_in": "infrared", "gruneisen_parameter": 2.7, "slope_cm-1_per_GPa": 3.2, "kinetic_energy_and_motion": "Mg 84%"}, {"frequency_cm-1": 117, "symmetry": "T2u", "allowed_in": "neither Raman nor infrared", "gruneisen_parameter": 1.2, "slope_cm-1_per_GPa": 1.4, "kinetic_energy_and_motion": "Al 86%"}, {"frequency_cm-1": 125, "symmetry": "T1g", "allowed_in": "neither Raman nor infrared", "gruneisen_parameter": 1.5, "slope_cm-1_per_GPa": 1.9, "kinetic_energy_and_motion": "Al 100%"}, {"frequency_cm-1": 137, "symmetry": "A2g", "allowed_in": "neither Raman nor infrared", "gruneisen_parameter": 0.2, "slope_cm-1_per_GPa": 0.3, "kinetic_energy_and_motion": "Al 100%"}, {"frequency_cm-1": 139, "symmetry": "T2u", "allowed_in": "neither Raman nor infrared", "gruneisen_parameter": 1.3, "slope_cm-1_per_GPa": 1.9, "kinetic_energy_and_motion": "Al 64%, Mg 36%"}, {"frequency_cm-1": 139, "symmetry": "T2g", "allowed_in": "Raman", "gruneisen_parameter": 2.1, "slope_cm-1_per_GPa": 2.9, "kinetic_energy_and_motion": "Mg 55%, Al 45%"}, {"frequency_cm-1": 144, "symmetry": "Eu", "allowed_in": "neither Raman nor infrared", "gruneisen_parameter": 1.3, "slope_cm-1_per_GPa": 1.9, "kinetic_energy_and_motion": "Al 86%"}, {"frequency_cm-1": 147, "symmetry": "Eg", "allowed_in": "Raman", "gruneisen_parameter": 1.6, "slope_cm-1_per_GPa": 2.3, "kinetic_energy_and_motion": "Al 100%"}, {"frequency_cm-1": 159, "symmetry": "Eu", "allowed_in": "neither Raman nor infrared", "gruneisen_parameter": 1.7, "slope_cm-1_per_GPa": 2.7, "kinetic_energy_and_motion": "Mg 49%, Al 47%"}, {"frequency_cm-1": 159, "symmetry": "T2g", "allowed_in": "Raman", "gruneisen_parameter": 1.6, "slope_cm-1_per_GPa": 2.7, "kinetic_energy_and_motion": "Al 75%, Mg 25%"}, {"frequency_cm-1": 162, "symmetry": "T1u", "allowed_in": "infrared", "gruneisen_parameter": 2.1, "slope_cm-1_per_GPa": 3.4, "kinetic_energy_and_motion": "Mg 52%, Al 36%"}, {"frequency_cm-1": 166, "symmetry": "T1g", "allowed_in": "neither Raman nor infrared", "gruneisen_parameter": 1.3, "slope_cm-1_per_GPa": 2.1, "kinetic_energy_and_motion": "Al 100%"}, {"frequency_cm-1": 168, "symmetry": "T2u", "allowed_in": "neither Raman nor infrared", "gruneisen_parameter": 1.1, "slope_cm-1_per_GPa": 1.9, "kinetic_energy_and_motion": "Al 68%, Mg 18%"}, {"frequency_cm-1": 173, "symmetry": "T1u", "allowed_in": "infrared", "gruneisen_parameter": 1.86, "slope_cm-1_per_GPa": 3.3, "kinetic_energy_and_motion": "Al 84%"}, {"frequency_cm-1": 181, "symmetry": "T2g", "allowed_in": "Raman", "gruneisen_parameter": 1.76, "slope_cm-1_per_GPa": 3.2, "kinetic_energy_and_motion": "Al 84%, Mg 16%"}, {"frequency_cm-1": 181, "symmetry": "T2u", "allowed_in": "neither Raman nor infrared", "gruneisen_parameter": 1.52, "slope_cm-1_per_GPa": 2.8, "kinetic_energy_and_motion": "Mo 60%, Al 30%"}, {"frequency_cm-1": 181, "symmetry": "T1g", "allowed_in": "neither Raman nor infrared", "gruneisen_parameter": 1.3, "slope_cm-1_per_GPa": 2.4, "kinetic_energy_and_motion": "Al 100%"}, {"frequency_cm-1": 190, "symmetry": "A1u", "allowed_in": "neither Raman nor infrared", "gruneisen_parameter": 1.58, "slope_cm-1_per_GPa": 3.1, "kinetic_energy_and_motion": "Al 100%"}, {"frequency_cm-1": 190, "symmetry": "A2u", "allowed_in": "neither Raman nor infrared", "gruneisen_parameter": 1.59, "slope_cm-1_per_GPa": 3.1, "kinetic_energy_and_motion": "Mo 55%, Al 41%"}, {"frequency_cm-1": 198, "symmetry": "Eu", "allowed_in": "neither Raman nor infrared", "gruneisen_parameter": 1.9, "slope_cm-1_per_GPa": 3.9, "kinetic_energy_and_motion": "Mo 54%, Mg 30%, Al 16%"}, {"frequency_cm-1": 200, "symmetry": "T1u", "allowed_in": "infrared", "gruneisen_parameter": 1.74, "slope_cm-1_per_GPa": 3.5, "kinetic_energy_and_motion": "Al 68%, Mo 16%, Mg 16%"}, {"frequency_cm-1": 200, "symmetry": "Eg", "allowed_in": "Raman", "gruneisen_parameter": 1.54, "slope_cm-1_per_GPa": 3.1, "kinetic_energy_and_motion": "Al 100%"}, {"frequency_cm-1": 202, "symmetry": "A2u", "allowed_in": "neither Raman nor infrared", "gruneisen_parameter": 1.67, "slope_cm-1_per_GPa": 3.5, "kinetic_energy_and_motion": "Mg 88%"}, {"frequency_cm-1": 203, "symmetry": "T1u", "allowed_in": "infrared", "gruneisen_parameter": 1.6, "slope_cm-1_per_GPa": 3.3, "kinetic_energy_and_motion": "Mo 76%, Al 23%"}, {"frequency_cm-1": 211, "symmetry": "T1u", "allowed_in": "infrared", "gruneisen_parameter": 1.79, "slope_cm-1_per_GPa": 3.9, "kinetic_energy_and_motion": "Mg 46%, Al 43%"}, {"frequency_cm-1": 220, "symmetry": "T2g", "allowed_in": "Raman", "gruneisen_parameter": 1.79, "slope_cm-1_per_GPa": 4.0, "kinetic_energy_and_motion": "Al 99%"}, {"frequency_cm-1": 220, "symmetry": "T2u", "allowed_in": "neither Raman nor infrared", "gruneisen_parameter": 1.67, "slope_cm-1_per_GPa": 3.8, "kinetic_energy_and_motion": "Al 74%, Mg 25%"}, {"frequency_cm-1": 226, "symmetry": "Eu", "allowed_in": "neither Raman nor infrared", "gruneisen_parameter": 1.52, "slope_cm-1_per_GPa": 3.5, "kinetic_energy_and_motion": "Al 59%, Mo 26%, Mg 15%"}, {"frequency_cm-1": 229, "symmetry": "T1u", "allowed_in": "infrared", "gruneisen_parameter": 1.71, "slope_cm-1_per_GPa": 4.0, "kinetic_energy_and_motion": "Al 56%, Mg 33%"}, {"frequency_cm-1": 234, "symmetry": "T1g", "allowed_in": "neither Raman nor infrared", "gruneisen_parameter": 1.6, "slope_cm-1_per_GPa": 3.8, "kinetic_energy_and_motion": "Al 100%"}, {"frequency_cm-1": 235, "symmetry": "A1g", "allowed_in": "Raman", "gruneisen_parameter": 2.01, "slope_cm-1_per_GPa": 4.8, "kinetic_energy_and_motion": "Al 100%"}, {"frequency_cm-1": 241, "symmetry": "T1u", "allowed_in": "infrared", "gruneisen_parameter": 1.7, "slope_cm-1_per_GPa": 4.2, "kinetic_energy_and_motion": "Al 56%, Mg 38%"}, {"frequency_cm-1": 242, "symmetry": "T2u", "allowed_in": "neither Raman nor infrared", "gruneisen_parameter": 1.51, "slope_cm-1_per_GPa": 3.7, "kinetic_energy_and_motion": "Al 96%"}, {"frequency_cm-1": 245, "symmetry": "A2u", "allowed_in": "neither Raman nor infrared", "gruneisen_parameter": 1.99, "slope_cm-1_per_GPa": 5.0, "kinetic_energy_and_motion": "Al 64%, Mo 34%"}, {"frequency_cm-1": 246, "symmetry": "T2g", "allowed_in": "Raman", "gruneisen_parameter": 1.69, "slope_cm-1_per_GPa": 4.2, "kinetic_energy_and_motion": "Al 97%"}, {"frequency_cm-1": 251, "symmetry": "T1g", "allowed_in": "neither Raman nor infrared", "gruneisen_parameter": 1.47, "slope_cm-1_per_GPa": 3.8, "kinetic_energy_and_motion": "Al 100%"}, {"frequency_cm-1": 273, "symmetry": "Eg", "allowed_in": "Raman", "gruneisen_parameter": 1.73, "slope_cm-1_per_GPa": 4.8, "kinetic_energy_and_motion": "Al 100%"}, {"frequency_cm-1": 276, "symmetry": "A2u", "allowed_in": "neither Raman nor infrared", "gruneisen_parameter": 2.04, "slope_cm-1_per_GPa": 5.8, "kinetic_energy_and_motion": "Al 86%"}, {"frequency_cm-1": 279, "symmetry": "Eu", "allowed_in": "neither Raman nor infrared", "gruneisen_parameter": 1.77, "slope_cm-1_per_GPa": 5.0, "kinetic_energy_and_motion": "Al 94%"}, {"frequency_cm-1": 281, "symmetry": "T1u", "allowed_in": "infrared", "gruneisen_parameter": 1.73, "slope_cm-1_per_GPa": 5.0, "kinetic_energy_and_motion": "Al 92%"}, {"frequency_cm-1": 285, "symmetry": "T2u", "allowed_in": "neither Raman nor infrared", "gruneisen_parameter": 1.62, "slope_cm-1_per_GPa": 4.7, "kinetic_energy_and_motion": "Al 93%"}, {"frequency_cm-1": 288, "symmetry": "T2g", "allowed_in": "Raman", "gruneisen_parameter": 1.65, "slope_cm-1_per_GPa": 4.8, "kinetic_energy_and_motion": "Al 100%"}, {"frequency_cm-1": 295, "symmetry": "A1g", "allowed_in": "Raman", "gruneisen_parameter": 2.01, "slope_cm-1_per_GPa": 6.0, "kinetic_energy_and_motion": "Al 100%"}, {"frequency_cm-1": 301, "symmetry": "T2g", "allowed_in": "Raman", "gruneisen_parameter": 1.8, "slope_cm-1_per_GPa": 5.5, "kinetic_energy_and_motion": "Al 99%"}, {"frequency_cm-1": 303, "symmetry": "T1u", "allowed_in": "infrared", "gruneisen_parameter": 1.71, "slope_cm-1_per_GPa": 5.3, "kinetic_energy_and_motion": "Al 86%"}, {"frequency_cm-1": 315, "symmetry": "Eu", "allowed_in": "neither Raman nor infrared", "gruneisen_parameter": 1.69, "slope_cm-1_per_GPa": 5.4, "kinetic_energy_and_motion": "Al 98%"}, {"frequency_cm-1": 332, "symmetry": "Eg", "allowed_in": "Raman", "gruneisen_parameter": 1.65, "slope_cm-1_per_GPa": 5.6, "kinetic_energy_and_motion": "Al 100%"}, {"frequency_cm-1": 340, "symmetry": "T2g", "allowed_in": "Raman", "gruneisen_parameter": 1.68, "slope_cm-1_per_GPa": 5.8, "kinetic_energy_and_motion": "Al 100%"}, {"frequency_cm-1": 358, "symmetry": "T1u", "allowed_in": "infrared", "gruneisen_parameter": 1.7, "slope_cm-1_per_GPa": 6.2, "kinetic_energy_and_motion": "Al 99%"}, {"frequency_cm-1": 378, "symmetry": "T1g", "allowed_in": "neither Raman nor infrared", "gruneisen_parameter": 1.44, "slope_cm-1_per_GPa": 5.6, "kinetic_energy_and_motion": "Al 100%"}, {"frequency_cm-1": 380, "symmetry": "A1g", "allowed_in": "Raman", "gruneisen_parameter": 1.66, "slope_cm-1_per_GPa": 6.4, "kinetic_energy_and_motion": "Al 100%"}, {"frequency_cm-1": 382, "symmetry": "A2u", "allowed_in": "neither Raman nor infrared", "gruneisen_parameter": 1.7, "slope_cm-1_per_GPa": 6.6, "kinetic_energy_and_motion": "Al 100%"}, {"frequency_cm-1": 397, "symmetry": "T2u", "allowed_in": "neither Raman nor infrared", "gruneisen_parameter": 1.56, "slope_cm-1_per_GPa": 6.3, "kinetic_energy_and_motion": "Al 90%"}, {"frequency_cm-1": 422, "symmetry": "T1u", "allowed_in": "infrared", "gruneisen_parameter": 1.63, "slope_cm-1_per_GPa": 7.0, "kinetic_energy_and_motion": "Al 86%"}, {"frequency_cm-1": 424, "symmetry": "T2g", "allowed_in": "Raman", "gruneisen_parameter": 1.45, "slope_cm-1_per_GPa": 6.3, "kinetic_energy_and_motion": "Al 100%"}], "bulk_modulus_GPa": 98}, "ground_state": {"method": "r²SCAN", "program": "dft", "energy_above_hull_meV_per_atom": 0, "magnetic_order": "none"}, "notes_on_the_results": {"notes": ["If it's really a metal, free electrons largely hide the infrared lines.", "A separate calculation of its harmonic spectrum, by frozen waves, found no imaginary mode at its own wavevectors."]}, "run_times": {"this_property": ["r²SCAN relaxation in a fixed cell, 3 runs (46 atoms, 5×5×5 k-mesh): from 16 s (2 steps) to 24 s (3 steps) on 16 vCPUs (AMD EPYC), summing to 60 s.", "r²SCAN DFPT Γ-point phonons with their ground state, 3 runs (46 atoms, 5×5×5 k-mesh): 58 to 65 min each on 16 vCPUs (AMD EPYC), summing to 3.1 h.", "Together these used 50 vCPU-hours."]}}